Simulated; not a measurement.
{"formula": "Ca3Ir4Ge4", "space_group": "I-43m", "property": "phonon spectrum", "method": {"name": "harmonic phonons by finite displacements in r²SCAN", "program": "The DFT code for the forces and phonopy 4.13 for the interpolation, with our own scripts for the force constants and sums", "known_error": "In our tests on crystals that r²SCAN makes metals without moments, the entropy at 298 K was typically 2% from the measured one and at worst 13% too low (13 crystals), the highest optical frequency at Γ, without any longitudinal shift, typically 4% and at worst 14% (14), and the zone's boundary wasn't tested."}, "notes": ["The force constants are from frozen waves at 3 distinct wavevectors, on a superlattice that is at least 13 Å across. The softest waves were calculated again with more k-points.", "The electrons are smeared by 0.15 eV, which weakens any anomaly that comes from the Fermi surface.", "The sums over the modes are given whether or not the crystal survives to each temperature, and leave out anharmonicity, thermal expansion and the electrons' part.", "The k-points can move a metal's low modes far: in our tests a denser mesh raised one by half in one metal, and made a large imaginary one real in another.", "An instability that the Fermi surface causes between the calculated wavevectors could be missed, as could a weak one to a uniform strain.", "The Debye temperature is that of a Debye spectrum with the same mean frequency, and can lie far from the usual one, which rests on the sound waves.", "The dispersion's lines are in the reciprocal axes of the conventional cell, and run from Γ up to the wave that doubles the primitive cell. A point with * is interpolated, which is least sure for the lowest branches, and can make a real mode imaginary.", "The values leave out spin–orbit coupling."], "structure": {"cell": {"a": 7.582}, "sites": [["Ca", "6b", 0, 0.5, 0.5], ["Ir", "8c", 0.1345, 0.1345, 0.1345], ["Ge", "8c", 0.3131, 0.3131, 0.3131]], "relaxed_in": "r²SCAN", "starting_structure": "a calculated one from the Materials Project"}, "values": {"has_imaginary_modes": false, "highest_frequency_cm-1": 314, "optical_frequencies_at_gamma_cm-1": [76, 76, 76, 101, 101, 101, 111, 111, 114, 131, 131, 131, 138, 138, 138, 162, 162, 162, 170, 170, 192, 192, 192, 235, 235, 235, 301, 301, 301, 308], "frequencies_at_zone_boundary_cm-1": {"N": [19, 53, 58, 70, 82, 86, 96, 102, 104, 112, 114, 120, 122, 125, 131, 134, 147, 154, 161, 162, 164, 168, 171, 176, 180, 185, 224, 234, 234, 305, 305, 306, 314], "H": [42, 42, 42, 65, 65, 65, 97, 97, 97, 108, 108, 108, 139, 139, 153, 153, 153, 162, 162, 162, 169, 169, 169, 174, 174, 180, 235, 235, 235, 304, 304, 304, 311]}, "dispersion_cm-1": {"(ζ, 0, 0)": {"ζ = 0": [0, 0, 0, 76, 76, 76, 101, 101, 101, 111, 111, 114, 131, 131, 131, 138, 138, 138, 163, 163, 163, 170, 170, 192, 192, 192, 235, 235, 235, 301, 301, 301, 308], "ζ = 1/2*": [41, 41, 57, 57, 78, 86, 94, 94, 95, 104, 121, 126, 126, 126, 131, 147, 147, 155, 156, 156, 167, 170, 174, 180, 183, 183, 230, 234, 234, 304, 304, 304, 311], "ζ = 1": [42, 42, 42, 65, 65, 65, 97, 97, 97, 108, 108, 108, 139, 139, 153, 153, 153, 162, 162, 162, 169, 169, 169, 174, 174, 180, 235, 235, 235, 304, 304, 304, 311]}, "(ζ, ζ, 0)": {"ζ = 0": [0, 0, 0, 76, 76, 76, 101, 101, 101, 111, 111, 114, 131, 131, 131, 138, 138, 138, 163, 163, 163, 170, 170, 192, 192, 192, 235, 235, 235, 301, 301, 301, 308], "ζ = 1/4*": [33, 33, 57, 68, 75, 86, 94, 94, 104, 108, 114, 114, 125, 125, 129, 146, 147, 147, 160, 160, 164, 169, 169, 184, 187, 188, 230, 234, 234, 303, 303, 304, 311], "ζ = 1/2": [19, 53, 58, 70, 82, 86, 96, 102, 104, 112, 114, 120, 122, 125, 131, 134, 147, 154, 161, 162, 164, 168, 171, 176, 180, 185, 224, 234, 234, 305, 305, 306, 314]}, "(ζ, ζ, ζ)": {"ζ = 0": [0, 0, 0, 76, 76, 76, 101, 101, 101, 111, 111, 114, 131, 131, 131, 138, 138, 138, 163, 163, 163, 170, 170, 192, 192, 192, 235, 235, 235, 301, 301, 301, 308], "ζ = 1/2*": [61, 61, 61, 66, 66, 66, 107, 107, 107, 115, 115, 115, 118, 118, 147, 147, 147, 147, 148, 148, 175, 175, 175, 175, 175, 175, 220, 234, 234, 307, 307, 307, 314], "ζ = 1": [42, 42, 42, 65, 65, 65, 97, 97, 97, 108, 108, 108, 139, 139, 153, 153, 153, 162, 162, 162, 169, 169, 169, 174, 174, 180, 235, 235, 235, 304, 304, 304, 311]}}, "density_of_states": {"bin_width_cm-1": 20, "percent_of_modes": [0, 3, 6, 6, 9, 10, 11, 13, 16, 5, 0, 9, 0, 0, 0, 12]}, "mean_frequency_cm-1": 155, "mean_frequency_by_element_cm-1": {"Ca": 147, "Ir": 125, "Ge": 192}, "debye_temperature_of_the_mean_frequency_K": 298, "widest_gap_cm-1": 66, "branch_groups": [{"branches": 26, "range_cm-1": [0, 192], "kinetic_energy_percent": {"Ir": 44, "Ge": 31, "Ca": 26}}, {"branches": 3, "range_cm-1": [220, 235], "kinetic_energy_percent": {"Ca": 77, "Ge": 21}}, {"branches": 4, "range_cm-1": [301, 314], "kinetic_energy_percent": {"Ge": 86, "Ir": 14}}], "zero_point_energy_meV_per_atom": 28.9, "vibrational_free_energy_meV_per_atom": {"50 K": 28, "100 K": 24, "200 K": 2, "298 K": -30, "600 K": -172, "1000 K": -420}, "vibrational_entropy_J_per_K_mol_atoms": {"50 K": 4.5, "100 K": 13.2, "200 K": 26.9, "298 K": 36.1, "600 K": 53.0, "1000 K": 65.6}, "isochoric_heat_capacity_J_per_K_mol_atoms": {"50 K": 8.4, "100 K": 16.7, "200 K": 22.1, "298 K": 23.6, "600 K": 24.6, "1000 K": 24.8}, "isochoric_specific_heat_at_298_K_J_per_g_K": 0.22, "mean_on_site_force_constant_N_per_m": {"Ca": 61, "Ir": 212, "Ge": 187}, "rms_displacement_along_one_axis_at_298_K_Å": {"Ca": 0.148, "Ir": 0.072, "Ge": 0.084}, "rms_displacement_along_one_axis_at_0_K_Å": {"Ca": 0.062, "Ir": 0.03, "Ge": 0.04}}, "measured": ["Measured: Debye temperature 235 K (polycrystal, calorimetric, relaxation calorimetry)."], "ground_state": {"method": "r²SCAN", "program": "dft", "energy_above_hull_meV_per_atom": 0, "magnetic_order": "none"}, "notes_on_the_results": {"notes": ["The zone's boundary is listed only where a wave doubles the cell. The softest mode there has 60% of its kinetic energy on Ca, 21% on Ir and 19% on Ge. Ca moves furthest."]}, "run_times": {"this_property": ["r²SCAN single point (11 atoms, 8×8×8 k-mesh): 63 s on 4 vCPUs (Intel Xeon).", "r²SCAN single point, 29 runs: from 16 s (11 atoms, 12×12×12 k-mesh) to 6.1 min (22 atoms, 864 k-points) on 16 vCPUs (AMD EPYC), summing to 82 min.", "phonopy, phonon spectrum and thermal properties from given force constants (11 atoms): 1 s on 4 vCPUs (Intel Xeon).", "phonopy, phonon density of states from given force constants (11 atoms): 1 s on 4 vCPUs (Intel Xeon).", "phonopy, phonon dispersion from given force constants (11 atoms): 2 s on 4 vCPUs (Intel Xeon).", "Together these used 22 vCPU-hours."]}}